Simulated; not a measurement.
{"formula": "TiV2W", "space_group": "F-43m", "property": "Bader charges", "method": {"name": "r²SCAN, with Bader's analysis of the density", "program": "our DFT code", "known_error": "In our tests on over 100 crystals, our DFT code's and VASP's mean charges of an element differed by 0.01 e in the median, and by about 0.3 e at most, in perchlorates, where our DFT code's match a calculation with all the electrons."}, "notes": ["Sites are numbered by element in the order of the structure's list, and are given only where an element's atoms differ by 0.05 e or more.", "A Bader charge is not an oxidation state: in a salt it's usually smaller, and in an alloy it also counts how the atoms share the space.", "Our own script averages the atoms' charges, and gives any maximum of the density on a bond between two like atoms of a non-metal or metalloid to those atoms.", "Electrons between the atoms, as in an electride, count as an atom's unless the density has a maximum there.", "The values leave out spin–orbit coupling.", "The remaining notes are on the crystal's structure and ground state.", "r²SCAN can give a metal moments that are too large, or that the real one lacks, and can choose the wrong order.", "r²SCAN's large moments on V made several metals' volumes over 5% too large in our tests."], "caution": "The crystal's structure or ground state is in some doubt; see the notes after the results.", "structure": {"cell": {"a": 6.21}, "sites": [["Ti", "4a", 0, 0, 0], ["V", "4b", 0.5, 0.5, 0.5], ["V", "4c", 0.25, 0.25, 0.25], ["W", "4d", 0.75, 0.75, 0.75]], "relaxed_in": "r²SCAN", "starting_structure": "a calculated one from the Open Quantum Materials Database"}, "values": {"mean_charges_e": {"Ti": 1.05, "V": 0.41, "W": -1.86}, "charges_of_unlike_sites_e": {"V1": 0.45, "V2": 0.36}, "mean_basin_volumes_Å3": {"Ti": 10.5, "V": 12.6, "W": 24.2}}, "ground_state": {"method": "r²SCAN", "program": "our DFT code", "energy_above_hull_meV_per_atom": 56, "magnetic_order": "antiferromagnetic"}, "notes_on_the_results": {"notes": ["The remaining notes are on the crystal's structure and ground state.", "Another structure of this formula, one built by analogy with a form of TiWMn₂, in space group Fm-3m, lies 32 meV per atom below the crystal.", "In its magnetic order, a distortion strains the crystal by up to 1.0% and shifts atoms by up to 0.01 Å, which is averaged out in the structure that is given."]}, "run_times": {"this_property": ["Our DFT code, r²SCAN single point with Bader charges (8 atoms, 864 k-points, spin-polarised): 49 s on 16 vCPUs (Intel Xeon)."]}}